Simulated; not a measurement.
{"material": "amorphous SiO₂/largely crystalline HfO₂ with an oxide layer of 50% Al and 50% Sc", "family": "dipole layers between amorphous silica and largely crystalline hafnia", "design": {"dopant": "Sc", "codopant": "Al", "share": 50}, "added_cations_1e14_per_cm2": {"Al": 3.63, "Sc": 3.63}, "method": "Learned potentials made this structure. NEP89 quenched the two films, and PET-MAD relaxed them, and then, with every mass set to 25 u, melted the middle of the stack at 5000 K, held it at 3200 K for 4.5 ps, cooled it to 1400 K in 9 ps and then to 100 K, and relaxed it. r²SCAN at 500 eV (PAW, Γ point, dipole correction) then relaxed it for up to 12 steps, towards 0.12 eV/Å. Atoms tagged 0 stayed where the potentials put them, and those tagged 2 moved as one body. The undoped stacks' and crystalline oxides' values were calculated beforehand in the DFT code, with the same PAW files. A threshold shift is the vacuum step of a blank, which is the same stack with a layer of HfO₂, less this stack's.", "check_against_measurements": "This method missed its check: for six elements, differences between mean shifts were 0.32 V off, where 0.25 was allowed and predicting no change gives 0.44. That supports a large change's direction, and not its size. The other quantities are unchecked. Measured with Al alone, in other stacks: +40 mV for each 10¹⁴/cm² (Suarez-Segovia et al., IEEE Electron Device Letters), and +0.12 V for 0.56 nm of its oxide (Zheng et al., IEEE Transactions on Electron Devices, 2022). Measured with Sc alone, in other stacks: −0.05 V for a whole film of its oxide, with fixed charge taken out (Adachi et al., ECS Transactions 11(4), 157, 2007).", "limits": "There is no silicon channel, gate metal or fixed charge, and the layer was put at the interface by hand. The potentials have no explicit long-range electrostatics. PET-MAD's energies favour large dipoles more than r²SCAN's do, so it probably exaggerates differences between layers. The slab's free faces can set its gap. The melt's height is fixed by an assumed volume for each oxide, which the added thickness mostly repeats.", "note": "This is one small glass. Its step scatters from glass to glass by 0.6 to 1.2 V, depending on the layer, so only the mean of many is a prediction. A state's shares are as the DFT code divides it among the atoms, and another division would give other shares.", "zero_of_the_shifts": "The blank only adds HfO₂ to HfO₂, which should shift nothing, yet its vacuum step lies 0.26 ± 0.05 V from that of the stack with no layer, for an unknown cause. So the zero of these shifts is unsure by about that much, and those from the blank were mostly more negative than the measured ones. This layer's mean shift is negative from the blank and positive from the stack with no layer, so the calculation doesn't show which way it moves a threshold.", "threshold_shift_of_all_cells_V": {"mean": -0.108, "standard_error": 0.071, "cells": 127, "mean_from_the_stack_with_no_layer": 0.156}, "r2SCAN": {"vacuum_step_hafnia_less_silica_eV": -1.126, "slab_gap_eV": 4.124, "highest_filled_state_shares": {"O": 0.96, "Si": 0.02, "Hf": 0.01, "Sc": 0.01, "Al": 0.01}, "lowest_empty_state_shares": {"O": 0.4, "Si": 0.0, "Hf": 0.59, "Sc": 0.0, "Al": 0.0}, "threshold_shift_V": -0.169, "largest_force_left_eV_per_angstrom": 0.098, "dopants": {"Al": {"effective_coordination_number": 4.21, "oxygen_bond_angstrom": 1.784, "share_of_its_oxygens_on_Si": 0.31, "share_of_its_oxygens_on_Hf": 0.69}, "Sc": {"effective_coordination_number": 4.25, "oxygen_bond_angstrom": 2.03, "share_of_its_oxygens_on_Si": 0.59, "share_of_its_oxygens_on_Hf": 0.41}}, "Si_O_Si_bridges": 41, "oxygens_on_one_Si": 14, "O_O_bonds": 0}, "structure_from_the_learned_potentials": {"cell_angstrom": [10.5, 10.5, 28.0], "elements": "O O Si O O O O Si O O O Si O O O Si O Si Si O O O O O O O Si O Si Si O O O Si O O Si O Si O Si O O O O Si O O Si O Si O O O O Si O O Si O O Si Si O O Si Si O Si Si O O O O Hf O O O O O O O O O Hf Hf O Hf Hf O O Hf O Hf O O O Hf O Hf Hf O O O O O O Hf Hf O O O Hf Hf O O Hf O Hf O O Hf O O O Hf O O O O Hf Hf O Hf O O O Hf O O O O Hf Hf Sc O Al Al Al Sc O O O O O Al O O Sc O O Sc O O", "tags": "10001001100001100100101100100110101011111001100111110011100001001111001122121112221222121112211211212121222122111212121122221221111222112111212111111111111111111111", "positions_angstrom": [[6.394, 9.084, 9.672], [10.329, 9.98, 5.254], [3.38, 1.358, 5.957], [6.757, 5.049, 8.151], [0.53, 9.2, 9.854], [6.169, 8.656, 5.454], [4.841, 9.188, 7.636], [3.618, 9.625, 11.182], [8.18, 5.576, 12.072], [3.032, 5.545, 5.029], [8.821, 7.913, 5.33], [7.364, 7.682, 5.997], [7.902, 3.769, 6.182], [8.346, 7.431, 10.143], [3.378, 1.977, 10.22], [0.332, 0.782, 6.072], [10.494, 8.426, 7.362], [4.308, 2.059, 8.9], [10.331, 9.633, 8.451], [9.469, 2.91, 8.178], [9.456, 3.766, 10.779], [4.723, 3.605, 8.778], [4.989, 5.959, 10.131], [5.58, 1.033, 8.991], [10.488, 4.592, 6.474], [1.016, 7.548, 5.063], [10.356, 3.26, 9.489], [3.54, 8.05, 5.691], [9.413, 3.357, 6.617], [4.044, 6.416, 11.436], [1.288, 0.91, 14.149], [0.295, 0.471, 7.676], [0.783, 2.102, 10.207], [10.304, 8.426, 5.732], [3.214, 8.001, 11.338], [1.853, 0.997, 5.636], [8.789, 8.016, 14.317], [2.756, 5.468, 11.416], [2.516, 1.921, 14.046], [7.708, 3.04, 12.778], [2.087, 1.644, 11.11], [9.912, 2.078, 5.75], [6.963, 6.157, 5.693], [6.754, 3.987, 10.506], [0.842, 4.487, 8.971], [3.625, 4.202, 5.795], [1.872, 6.428, 7.194], [2.232, 0.022, 11.552], [7.757, 8.49, 9.048], [3.749, 9.814, 9.616], [5.773, 4.693, 9.418], [1.422, 8.187, 13.607], [3.558, 1.579, 7.564], [3.666, 2.724, 5.105], [2.597, 2.965, 15.288], [5.222, 9.941, 8.981], [4.93, 10.061, 11.9], [4.324, 0.111, 5.49], [2.386, 6.914, 5.71], [5.187, 4.408, 6.162], [7.48, 7.823, 7.596], [8.971, 6.875, 11.527], [4.714, 9.126, 6.035], [2.556, 3.998, 7.018], [0.066, 6.53, 11.372], [7.973, 4.03, 11.564], [7.475, 2.058, 14.139], [2.07, 2.619, 12.451], [6.7, 4.818, 6.539], [1.29, 4.928, 7.43], [9.475, 6.641, 15.024], [8.738, 9.751, 8.799], [6.292, 5.771, 22.907], [1.042, 8.525, 21.146], [2.559, 3.549, 17.199], [1.034, 5.797, 20.955], [0.978, 7.737, 17.203], [1.074, 5.1, 13.886], [4.486, 4.345, 17.364], [4.546, 8.527, 21.135], [4.545, 0.552, 20.95], [6.293, 0.521, 22.902], [7.936, 10.027, 17.477], [2.79, 5.772, 22.901], [9.795, 9.645, 21.444], [8.04, 1.808, 22.539], [0.685, 2.732, 17.561], [8.041, 7.057, 22.537], [9.714, 8.815, 17.633], [0.256, 0.062, 17.179], [3.082, 7.036, 15.243], [4.542, 1.81, 22.533], [4.541, 3.276, 21.144], [4.485, 0.783, 18.866], [4.753, 7.418, 17.265], [9.792, 8.21, 22.971], [2.684, 4.642, 19.224], [7.877, 0.995, 18.834], [6.29, 8.212, 22.958], [4.58, 5.88, 18.77], [4.542, 7.062, 22.528], [4.706, 9.94, 17.418], [6.29, 2.962, 22.968], [6.4, 4.7, 19.161], [1.038, 3.273, 21.144], [9.789, 5.768, 22.907], [8.048, 8.522, 21.146], [1.154, 6.456, 15.244], [9.787, 4.392, 21.437], [9.789, 2.96, 22.964], [9.803, 7.21, 19.016], [9.694, 1.917, 19.375], [8.075, 6.083, 18.897], [2.789, 4.393, 21.437], [1.371, 5.244, 16.917], [2.795, 8.211, 22.958], [3.018, 8.654, 17.514], [9.795, 0.519, 22.916], [0.913, 0.968, 18.813], [6.282, 10.019, 19.402], [2.79, 2.961, 22.964], [2.795, 9.644, 21.433], [8.048, 0.546, 20.959], [4.543, 5.797, 20.951], [9.817, 4.676, 19.268], [1.04, 1.808, 22.536], [2.796, 0.52, 22.9], [4.588, 8.972, 14.294], [2.664, 9.919, 19.162], [2.88, 1.887, 18.4], [6.516, 3.722, 16.989], [6.292, 4.393, 21.438], [8.039, 3.268, 21.144], [1.039, 7.059, 22.535], [9.869, 9.856, 19.351], [5.998, 1.969, 18.41], [8.039, 5.796, 20.955], [1.103, 6.158, 18.793], [2.409, 9.611, 15.951], [2.857, 7.129, 18.968], [1.038, 0.55, 20.955], [7.979, 7.507, 17.246], [6.299, 9.645, 21.433], [6.318, 8.696, 17.849], [1.137, 4.734, 12.059], [8.189, 2.546, 17.541], [7.875, 6.256, 15.901], [5.152, 0.025, 13.572], [9.641, 3.293, 18.173], [10.287, 0.543, 15.26], [8.95, 1.781, 14.699], [8.314, 4.979, 17.141], [6.587, 2.85, 15.253], [6.283, 5.524, 15.758], [9.454, 9.186, 15.191], [2.845, 8.735, 14.552], [3.914, 1.211, 13.834], [9.031, 8.068, 12.683], [1.037, 8.337, 11.604], [4.89, 6.439, 12.782], [6.336, 7.229, 19.219], [5.175, 6.938, 14.666], [6.727, 0.689, 13.752], [7.25, 7.637, 14.679]]}, "structure_after_r2SCAN": {"cell_angstrom": [10.5, 10.5, 28.0], "elements": "O O Si O O O O Si O O O Si O O O Si O Si Si O O O O O O O Si O Si Si O O O Si O O Si O Si O Si O O O O Si O O Si O Si O O O O Si O O Si O O Si Si O O Si Si O Si Si O O O O Hf O O O O O O O O O Hf Hf O Hf Hf O O Hf O Hf O O O Hf O Hf Hf O O O O O O Hf Hf O O O Hf Hf O O Hf O Hf O O Hf O O O Hf O O O O Hf Hf O Hf O O O Hf O O O O Hf Hf Sc O Al Al Al Sc O O O O O Al O O Sc O O Sc O O", "tags": "10001001100001100100101100100110101011111001100111110011100001001111001122121112221222121112211211212121222122111212121122221221111222112111212111111111111111111111", "positions_angstrom": [[6.365, 9.124, 9.661], [10.329, 9.98, 5.254], [3.38, 1.358, 5.957], [6.757, 5.049, 8.151], [0.627, 9.177, 9.773], [6.169, 8.656, 5.454], [4.841, 9.188, 7.636], [3.635, 9.868, 11.124], [8.045, 5.591, 12.078], [3.032, 5.545, 5.029], [8.821, 7.913, 5.33], [7.364, 7.682, 5.997], [7.902, 3.769, 6.182], [8.194, 7.332, 10.042], [3.372, 2.073, 10.161], [0.332, 0.782, 6.072], [10.494, 8.426, 7.362], [4.328, 2.068, 8.875], [10.331, 9.633, 8.451], [9.469, 2.91, 8.178], [9.422, 3.84, 10.754], [4.723, 3.605, 8.778], [4.886, 5.961, 10.083], [5.63, 1.078, 8.925], [10.488, 4.592, 6.474], [1.016, 7.548, 5.063], [10.323, 3.299, 9.481], [3.54, 8.05, 5.691], [9.413, 3.357, 6.617], [3.954, 6.579, 11.324], [1.121, 1.347, 13.802], [0.295, 0.471, 7.676], [0.744, 2.152, 10.188], [10.304, 8.426, 5.732], [3.394, 8.222, 11.256], [1.853, 0.997, 5.636], [8.429, 8.236, 14.091], [2.423, 6.023, 11.196], [2.437, 2.244, 13.868], [7.69, 2.985, 12.678], [2.087, 1.788, 11.059], [9.912, 2.078, 5.75], [6.963, 6.157, 5.693], [6.704, 4.008, 10.487], [0.826, 4.52, 8.974], [3.625, 4.202, 5.795], [1.872, 6.428, 7.194], [2.256, 0.209, 11.531], [7.716, 8.5, 9.037], [3.728, 9.991, 9.542], [5.741, 4.714, 9.398], [1.173, 8.313, 13.222], [3.558, 1.579, 7.564], [3.666, 2.724, 5.105], [2.456, 3.298, 15.087], [5.225, 9.999, 8.948], [4.948, 10.406, 11.777], [4.324, 0.111, 5.49], [2.386, 6.914, 5.71], [5.187, 4.408, 6.162], [7.48, 7.823, 7.596], [8.778, 6.909, 11.48], [4.714, 9.126, 6.035], [2.556, 3.998, 7.018], [-0.158, 6.522, 11.288], [7.92, 4.055, 11.54], [7.374, 2.135, 14.099], [2.146, 2.948, 12.262], [6.7, 4.818, 6.539], [1.29, 4.928, 7.43], [9.115, 6.836, 14.756], [8.752, 9.729, 8.848], [5.879, 6.129, 22.57], [0.629, 8.883, 20.809], [2.19, 3.887, 16.971], [0.621, 6.156, 20.618], [0.574, 8.025, 16.889], [0.823, 5.254, 13.702], [4.106, 4.68, 17.094], [4.133, 8.885, 20.798], [4.132, 0.91, 20.613], [5.88, 0.879, 22.565], [7.54, 10.298, 17.11], [2.377, 6.131, 22.564], [9.382, 10.003, 21.107], [7.628, 2.166, 22.202], [0.305, 3.061, 17.25], [7.628, 7.415, 22.2], [9.311, 9.117, 17.325], [-0.04, 0.313, 16.92], [2.698, 7.309, 15.016], [4.129, 2.168, 22.196], [4.128, 3.634, 20.807], [4.098, 1.075, 18.523], [4.394, 7.719, 16.86], [9.379, 8.568, 22.634], [2.271, 4.993, 18.913], [7.558, 1.25, 18.51], [5.877, 8.57, 22.621], [4.211, 6.23, 18.43], [4.129, 7.42, 22.191], [4.288, 10.238, 17.05], [5.877, 3.32, 22.631], [6.027, 5.028, 18.838], [0.625, 3.631, 20.806], [9.376, 6.126, 22.57], [7.635, 8.88, 20.809], [0.776, 6.714, 14.968], [9.374, 4.75, 21.1], [9.376, 3.318, 22.627], [9.408, 7.565, 18.734], [9.318, 2.28, 19.06], [7.695, 6.392, 18.581], [2.376, 4.751, 21.1], [0.966, 5.541, 16.63], [2.382, 8.57, 22.621], [2.604, 8.976, 17.14], [9.382, 0.878, 22.579], [0.526, 1.342, 18.505], [5.879, 10.333, 19.044], [2.377, 3.319, 22.627], [2.382, 10.003, 21.096], [7.635, 0.904, 20.622], [4.13, 6.155, 20.614], [9.439, 5.02, 18.95], [0.627, 2.167, 22.199], [2.384, 0.879, 22.563], [4.257, 9.184, 14.03], [2.266, 10.234, 18.807], [2.495, 2.22, 18.136], [6.143, 3.956, 16.723], [5.879, 4.752, 21.101], [7.626, 3.627, 20.807], [0.626, 7.417, 22.198], [9.342, 10.245, 19.014], [5.572, 2.265, 18.04], [7.626, 6.154, 20.618], [0.705, 6.503, 18.479], [1.914, 9.864, 15.513], [2.489, 7.468, 18.58], [0.625, 0.908, 20.618], [7.609, 7.759, 16.948], [5.886, 10.003, 21.096], [5.932, 9.01, 17.483], [0.989, 4.846, 11.907], [7.793, 2.828, 17.289], [7.539, 6.469, 15.634], [5.004, 0.241, 13.489], [9.24, 3.652, 17.817], [10.275, 0.629, 14.948], [8.825, 1.876, 14.725], [8.018, 5.209, 16.866], [6.397, 3.068, 15.007], [5.948, 5.748, 15.55], [9.189, 9.366, 14.943], [2.518, 8.943, 14.194], [3.815, 1.474, 13.768], [8.665, 8.189, 12.486], [1.229, 8.002, 11.244], [4.643, 6.412, 12.734], [5.926, 7.561, 18.866], [4.81, 7.144, 14.571], [6.612, 0.743, 13.818], [6.891, 7.895, 14.484]]}, "run_times": ["melt and quench of 2 cells with the learned potential PET-MAD, 64 runs (164 atoms): 2,060 to 5,225 s each on 4 vCPUs (AMD EPYC, Intel Xeon).", "r²SCAN relaxation, 128 runs (164 atoms): 98 to 963 s each on 16 vCPUs (AMD EPYC, Intel Xeon).", "HSE06 single point, 4 runs (164 atoms): 377 to 1,376 s each on 16 vCPUs (AMD EPYC, Intel Xeon)."]}